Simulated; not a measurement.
{"formula": "Pb2ZrTiO6", "space_group": "Cm", "property": "spontaneous polarisation and its reversal", "method": {"name": "r²SCAN, by the Berry phase along a path from a relaxed non-polar structure, at 0 K", "program": "The DFT code, with our own scripts for that structure, the path, the branch and the barrier", "known_error": "In our tests on 22 ferroelectric phases, the polarisation at 0 K was typically 28% from the one measured at finite temperature and usually too high, by half or more in all five with barriers under 5 meV per atom. At worst it was 6.6 times the measured one in SrBi₂Ta₂O₉ and 3.5 times in Sn₂P₂S₆, or 1.9 and 2.3 times other published values, which we took up only after seeing those misses. No measurement tests the barrier or the field."}, "notes": ["The polarisation is the change from the reference, a non-polar structure halfway to the reversed crystal, on the one branch that the Berry phase follows over 6 points of a path from there to the crystal, which are interpolated and not relaxed. It is the charge that this route carries, and one that moves other atoms, or turns whole molecules, can give another size or the opposite sign.", "The components add as vectors along the cell's oblique axes, and so aren't projections.", "The reference was relaxed with its symmetry held, and is given with its own axes, origin and order of sites.", "The shifts of the crystal's sites run from the reference to the crystal, and are measured from the mean of the O atoms.", "The reference is the top of the path. Another route could be easier.", "The ideal field comes from the path's steepest slope of the energy against the polarisation, with the whole crystal turning over at once. Real crystals switch at far lower fields, by moving the walls between domains, if they don't break down first.", "Where a cation has a lone pair, as Pb, Bi and Sn can, r²SCAN can greatly overstate the polar distortion, as it did in PbTiO₃ and Sn₂P₂S₆.", "The values leave out spin–orbit coupling.", "The remaining notes are on the crystal's structure and ground state.", "In a wide-gap oxide of Ti, V, Nb, Ta, Mo or W, the gap in r²SCAN is typically 0 to 15% below the measured edge of absorption, by our tests.", "With spin–orbit coupling a gap in r²SCAN is usually too narrow, so it needn't be nearer the real one than the gap without."], "caution": "The crystal's structure or ground state is in some doubt; see the notes after the results.", "structure": {"cell": {"a": 5.962, "b": 5.804, "c": 7.983, "beta": 90.44}, "sites": [["Pb", "2a", 0, 0, 0], ["Pb", "2a", 0.001, 0, 0.5207], ["Zr", "2a", 0.4454, 0, 0.2727], ["Ti", "2a", 0.4693, 0, 0.7731], ["O", "2a", 0.3984, 0, 0.0136], ["O", "2a", 0.4001, 0, 0.5399], ["O", "4b", 0.1559, 0.2506, 0.7797], ["O", "4b", 0.1641, 0.2363, 0.2844]], "relaxed_in": "r²SCAN", "starting_structure": "a calculated one from the Alexandria database"}, "values": {"spontaneous_polarisation_μC_per_cm2": 85.4, "switching_barrier_upper_bound_meV_per_atom": 45.9, "polar_well_depth_upper_bound_meV_per_atom": 45.9, "ideal_switching_field_upper_bound_MV_per_cm": 10.7, "its_components_along_the_axes_μC_per_cm2": {"a": 82.8, "c": -20.3}, "quanta_between_branches_μC_per_cm2": {"a": 69.2, "c": 92.6}, "shifts_along_the_polarisation_Å": {"Pb1": 0.8, "Pb2": 0.37, "Zr": 0.24, "Ti": 0.38, "O1": -0.13, "O2": 0.06, "O3": 0.0, "O4": 0.04}, "reference_band_gap_eV": 1.93, "reference_energy_above_the_crystal_meV_per_atom": 45.9, "reference_structure": {"space_group": "C2/m", "cell": {"a": 5.783, "b": 5.743, "c": 8.076, "beta": 90.39}, "sites": [["Pb", "4i", 0.4615, 0, 0.7359], ["Zr", "2a", 0, 0, 0], ["Ti", "2c", 0, 0, 0.5], ["O", "4e", 0.25, 0.25, 0], ["O", "4f", 0.25, 0.25, 0.5], ["O", "4i", 0.0156, 0, 0.7368]]}}, "measured": ["Measured on PbZr0.5Ti0.5O3 (alloy): spontaneous polarisation 35.7 μC/cm² (MOD film on platinum, annealed at 700 C)."], "ground_state": {"method": "r²SCAN", "program": "dft", "energy_above_hull_meV_per_atom": 29, "magnetic_order": "none"}, "notes_on_the_results": {"notes": ["The path has a gap at every point that was calculated.", "The remaining notes are on the crystal's structure and ground state.", "Another structure of this formula, one from the Materials Project in space group P4mm, lies 8 meV per atom below the crystal."]}, "run_times": {"this_property": ["r²SCAN relaxation (10 atoms, 64 k-points, 12 steps): 24 s on 4 vCPUs (AMD EPYC).", "r²SCAN single point (10 atoms, 300 k-points): 15 s on 4 vCPUs (AMD EPYC).", "r²SCAN single point with band energies, 2 runs (10 atoms, 64 k-points): 7 s (bands at 5 k-points) and 15 s (bands at 133 k-points) on 4 vCPUs (AMD EPYC).", "r²SCAN single point with Berry-phase polarisation, 6 runs (10 atoms, 320 k-points): 44 to 61 s each on 4 vCPUs (AMD EPYC), summing to 5.5 min.", "Together these used 26 vCPU-minutes."]}}